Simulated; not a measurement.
{"formula": "CaP3", "space_group": "C2/m", "property": "effective masses", "method": {"name": "r²SCAN without spin–orbit coupling or phonons, as the bare bands' conductivity masses, averaged over each edge's carriers at 300 K", "program": "The DFT code and BoltzTraP2 26.3.1", "known_error": "In our tests against HSE06 with spin–orbit coupling, r²SCAN's mean masses were 8% off for the electrons of 12 semiconductors and 13% off for the holes of nine, which were mostly too light."}, "notes": ["A carrier's mass is the harmonic mean over directions.", "The distance to the next band is the least at one k-point, among the states within 0.1 eV of the edge.", "Coordinates of k are in the reciprocal axes of the conventional cell."], "caution": "The crystal's structure or ground state is in some doubt; see the notes after the results.", "values": {"electron_mass_mₑ": 0.4, "electron_masses_by_direction_mₑ": {"along b": 0.21, "at 4° from the normal to the ab plane": 0.51, "at 4° from a": 1.2}, "electron_density_of_states_mass_mₑ": 0.72, "effective_density_of_conduction_states_at_300_K_per_cm3": 1.5e+19, "conduction_bottom_at": "near k = (0.17, 0, 0.03)", "distance_to_the_next_conduction_band_eV": 0.8, "hole_mass_mₑ": 0.49, "hole_masses_by_direction_mₑ": {"along b": 0.29, "normal to the ab plane": 0.49, "along a": 1.4}, "hole_density_of_states_mass_mₑ": 0.9, "effective_density_of_valence_states_at_300_K_per_cm3": 2.1e+19, "valence_top_at": "near k = (0.47, 0, −0.26)", "distance_to_the_next_valence_band_eV": 0.53}, "structure": {"cell": {"a": 11.104, "b": 7.363, "c": 4.342, "beta": 112.33}, "sites": [["Ca", "4i", 0.1823, 0, 0.0491], ["P", "4i", 0.3994, 0, 0.8042], ["P", "8j", 0.0934, 0.2541, 0.4671]], "relaxed_in": "r²SCAN", "starting_structure": "a calculated one from the Alexandria database"}, "ground_state": {"method": "r²SCAN", "program": "dft", "energy_above_hull_meV_per_atom": 34, "magnetic_order": "none"}, "notes_on_the_results": {"notes": ["The remaining notes are on the crystal's structure and ground state.", "The crystal lies 34 meV per atom above another structure of this formula, one from the Materials Project in space group P-1.", "At its size, the gap in r²SCAN is typically 20 to 40% too narrow, by our tests, and can be under half the real one."]}, "run_times": {"this_property": ["r²SCAN single point with band energies, 2 runs (8 atoms, 135 k-points): 7 s (bands at 2 k-points) and 10 s (bands at 97 k-points) on 4 vCPUs (AMD EPYC).", "r²SCAN single point with band energies, 4 runs (8 atoms, 135 k-points): from 7 s (bands at 235 k-points) to 11 s (bands at 320 k-points) on 16 vCPUs (AMD EPYC), summing to 35 s.", "BoltzTraP2, band interpolation and Boltzmann transport (8 atoms, 2 bands, 570 irreducible k-points): 10 s on 4 vCPUs (AMD EPYC).", "Together these used 11 vCPU-minutes."]}}